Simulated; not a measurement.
{"reaction": "PEt2 → PEt + Et", "what": "Loss of Et from diethylphosphorus as a radical, in the gas", "ligands": {"Et": "ethyl"}, "about": "Each species is calculated as one uncharged molecule in vacuum, in its lowest form found, whatever its form in a real solid, liquid or vapour. Molecules are chosen to fill series, and some have never been made.", "series": ["Loss of Et from MEt2 as a radical, in the gas", "Loss of X from PX2 as a radical, in the gas", "Loss of Et from PEtₙ as a radical, in the gas"], "method": {"program": "The DFT code, in Gaussian basis sets, with all electrons and scalar relativity (X2C).", "structures": "Shapes, conformers and spins were searched with the learned potential OrbMol-v2. The lowest few of each spin were then relaxed in PBE0-D3(BJ), which also gave the harmonic vibrations. That used x2c-TZVPPall on C and H, and the energies' basis on other atoms.", "energies": "Single points on those structures, each with a search for lower electronic states, in x2c-TZVPPall (quadruple zeta from K on) with added diffuse functions, and with no counterpoise correction. Open shells are unrestricted, and so is a singlet where that lowers it. Each species has the spin that is lowest in ωB97M-V, which is the main method. ωB97M(2) is a double hybrid.", "CCSD(T)": "On restricted Hartree–Fock orbitals, in x2c-TZVPPall, plus MP2's change on going to x2c-QZVPPall with added diffuse functions. Hf to Hg instead have cc-pwCVTZ-PP and cc-pwCVQZ-PP, with core potentials. The valence is correlated, with any shells just under it, and the rest is frozen. It isn't extrapolated to a complete basis.", "thermal_terms": "An ideal gas at 1 bar, of rigid rotors with PBE0-D3(BJ)'s unscaled harmonic vibrations. The entropy of modes under about 100 cm⁻¹ is damped by Grimme's formula. Only one conformer counts, so entropies and free energies of floppy molecules are rough. All the methods share these terms, and the spin–orbit shift.", "charges_and_bond_orders": "Intrinsic charges and spin populations come from the DFT code's own form of intrinsic atomic orbitals, and bond orders are Wiberg–Mayer indices in similar orbitals.", "spin_orbit_coupling": "Only degenerate radicals' first-order lowering is counted, from their PBE0 orbitals, or for a free atom from the DFT code's built-in PBE atom."}, "check_against_measurements": "On 36 measured main-group bond enthalpies (nearly all to H, halogens or alkyls, and none of them to Ga or In), ωB97M-V is off by a mean of 10 kJ/mol (3.1%), and passes the marks that were set beforehand. Its changes between like molecules are 18% off, and 40 of the 40 clear ones have the right sign. The other methods' mean errors are PBE0-D3(BJ) 4.7% on 39, r²SCAN-D4 5.4% on 39, ωB97M(2) 3.3%, CCSD(T) 3.3% on 38. Cases that the two ωB97M functionals were probably fitted to don't count for those.", "check_of_the_search": "Of 139 random reactions that were searched again, with 2.5 times the effort and other random starts, 0 of 263 species and 2 of 32 saddles came out over 4 kJ/mol lower. The largest fall in a barrier was 41 kJ/mol (13%). The reaction enthalpies moved by a mean of 0.1 kJ/mol (0.04%). That leaves out 1 whose repeat hadn't ended.", "products_less_reactants": {"enthalpy_at_298_K_kJ_per_mol": {"ωB97M-V": 280.9, "PBE0-D3(BJ)": 271.3, "r²SCAN-D4": 256.5, "ωB97M(2)": 278.3, "CCSD(T)": 270.6}, "agreement": "The 5 values agree on its sign. They span 24 kJ/mol, or 9% of ωB97M-V's.", "its_parts_kJ_per_mol": {"ωB97M-V electronic energy": 295.1, "spin–orbit shift": 0.0, "PBE0-D3(BJ) zero-point energy": -17.8, "heating to 298 K": 3.6}, "PBE0-D3(BJ)_entropy_at_298_K_J_per_mol_K": 189, "ωB97M-V_Gibbs_energy_at_1_bar_kJ_per_mol": {"298 K": 225, "500 K": 185, "700 K": 145}, "D3(BJ)_dispersion's_part_of_PBE0's_value_kJ_per_mol": 9.0}, "the_broken_bond_in_PBE0-D3(BJ)": {"ligand": "Et", "distances_Å": {"P–C": 1.847}, "bond_order": 1.0, "relaxed_force_constant_N_per_m": 274, "ligand's_intrinsic_charge_e": -0.16, "ligand's_Bader_charge_e": -0.48, "electronic_energy_to_part_the_unrelaxed_fragments_kJ_per_mol": 319, "their_relaxation_afterwards_kJ_per_mol": {"the rest": 0, "the ligand": -34}}, "ceilings_on_the_rate": {"method": "A rough ceiling, as no path was searched: the equilibrium constant, times the rate at which the two products would rejoin if every collision of hard spheres 5 Å across did so, and at most kT/h. A barrier to rejoining, a change of spin or the need to line up makes the real rate lower, perhaps by powers of ten. It's the forward rate alone, in the high-pressure limit, so a small molecule at a reactor's pressure can be far slower, and a surface far faster. The rates aren't checked against measurements, and an error of 10 kJ/mol changes one 8-fold at 300 °C. The methods share their entropies, whose error can be tenfold too, and isn't in the spread.", "200 °C": {"log10_of_the_rate_per_s": {"ωB97M-V": -11.1, "PBE0-D3(BJ)": -10.0, "r²SCAN-D4": -8.4, "ωB97M(2)": -10.8, "CCSD(T)": -9.9}, "spread_across_methods_in_powers_of_ten": 2.7, "in_ωB97M-V": {"set_by": "the products' parting", "ΔH_kJ_per_mol": 281, "log10_of_the_prefactor_of_exp(−ΔH/RT)_per_s": 19.9}}, "300 °C": {"log10_of_the_rate_per_s": {"ωB97M-V": -5.6, "PBE0-D3(BJ)": -4.8, "r²SCAN-D4": -3.4, "ωB97M(2)": -5.4, "CCSD(T)": -4.7}, "spread_across_methods_in_powers_of_ten": 2.2, "in_ωB97M-V": {"set_by": "the products' parting", "ΔH_kJ_per_mol": 280, "log10_of_the_prefactor_of_exp(−ΔH/RT)_per_s": 19.9}}, "400 °C": {"log10_of_the_rate_per_s": {"ωB97M-V": -1.8, "PBE0-D3(BJ)": -1.1, "r²SCAN-D4": 0.1, "ωB97M(2)": -1.6, "CCSD(T)": -1.0}, "spread_across_methods_in_powers_of_ten": 1.9, "in_ωB97M-V": {"set_by": "the products' parting", "ΔH_kJ_per_mol": 279, "log10_of_the_prefactor_of_exp(−ΔH/RT)_per_s": 19.8}}}, "species": [{"species": "PEt2", "name": "diethylphosphorus", "formula": "C4H10P", "spin": "doublet", "⟨S²⟩_in_ωB97M-V": 0.753, "starts_relaxed": {"by the learned potential": 32, "by DFT, until clearly higher": 3}, "in_PBE0-D3(BJ)": {"bonds_to_the_centre": [{"ligand": "Et", "count": 2, "distances_Å": {"P–C": 1.847}, "bond_order": 1.0, "relaxed_force_constant_N_per_m": 274, "ligand's_intrinsic_charge_e": -0.16}], "angles_degrees": {"C–P–C": [99]}, "centre's_charge_e": {"intrinsic": 0.31, "Bader": 0.97}, "centre's_intrinsic_spin_population": 0.97, "dipole_moment_D": 1.58, "highest_filled_level_eV": -5.89, "orbital_gap_eV": 3.78, "zero_point_energy_kJ_per_mol": 344.2, "entropy_at_298_K_J_per_mol_K": 353, "strongest_harmonic_infrared_bands_[cm⁻¹,km/mol]": [[690, 18], [1493, 29], [3024, 34], [3047, 65], [3121, 90]], "atoms_Å": "P 0.000 0.000 0.000; C 2.111 -1.353 -1.264; C 1.770 -0.524 -0.036; H 1.924 -0.793 -2.182; H 3.161 -1.650 -1.263; H 1.507 -2.262 -1.307; H 2.395 0.375 0.009; H 1.980 -1.087 0.881; C -1.339 1.534 1.934; C 0.019 0.942 1.588; H -1.302 2.085 2.875; H -1.679 2.221 1.157; H -2.095 0.753 2.034; H 0.776 1.731 1.510; H 0.361 0.269 2.382"}}, {"species": "PEt", "name": "ethylphosphorus", "formula": "C2H5P", "spin": "triplet", "⟨S²⟩_in_ωB97M-V": 2.004, "spins_tried": ["singlet", "triplet"], "starts_relaxed": {"by the learned potential": 34, "by DFT, until clearly higher": 6}, "in_PBE0-D3(BJ)": {"bonds_to_the_centre": [{"ligand": "Et", "count": 1, "distances_Å": {"P–C": 1.84}, "bond_order": 1.04, "relaxed_force_constant_N_per_m": 273, "ligand's_intrinsic_charge_e": -0.13}], "centre's_charge_e": {"intrinsic": 0.13, "Bader": 0.47}, "centre's_intrinsic_spin_population": 1.96, "dipole_moment_D": 1.56, "highest_filled_level_eV": -6.52, "orbital_gap_eV": 4.19, "zero_point_energy_kJ_per_mol": 170.6, "entropy_at_298_K_J_per_mol_K": 287, "strongest_harmonic_infrared_bands_[cm⁻¹,km/mol]": [[666, 15], [1491, 13], [3047, 28], [3119, 18], [3129, 19]], "atoms_Å": "P 0.000 0.000 0.000; C 2.368 -1.361 0.701; C 1.836 -0.059 0.110; H 2.066 -2.219 0.098; H 3.460 -1.349 0.746; H 1.992 -1.518 1.713; H 2.165 0.796 0.711; H 2.240 0.099 -0.895"}}, {"species": "Et", "name": "ethyl radical", "formula": "C2H5", "smiles": "[CH2]C", "spin": "doublet", "⟨S²⟩_in_ωB97M-V": 0.753}], "run_times": ["search over shapes, conformers and spins, with the learned potential OrbMol-v2, 3 runs (7 to 15 atoms): 11 to 30 s each on 4 vCPUs (AMD EPYC, Intel Xeon).", "PBE0-D3(BJ) relaxations and vibrations, in the DFT code, 3 runs (7 to 15 atoms): 20 to 65 s each on 4 vCPUs (AMD EPYC).", "single points in four functionals, with PBE0's charges and bond orders, in the DFT code, 3 runs (7 to 15 atoms): 19 to 84 s each on 4 vCPUs (AMD EPYC).", "CCSD(T) in a triple-zeta basis, and MP2 in a quadruple-zeta one, in the DFT code (15 atoms): 146 s on 16 vCPUs (AMD EPYC).", "CCSD(T) in a triple-zeta basis, and MP2 in a quadruple-zeta one, in the DFT code (8 atoms): 19 s on 8 vCPUs (AMD EPYC).", "CCSD(T) in a triple-zeta basis, and MP2 in a quadruple-zeta one, in the DFT code (7 atoms): 9 s on 4 vCPUs (AMD EPYC).", "PBE0-D3(BJ) single points of the two unrelaxed fragments, in the DFT code (8 atoms): 5 s on 4 vCPUs (AMD EPYC)."]}